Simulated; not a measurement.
{"formula": "MgPdPt", "space_group": "P6_3/mmc", "property": "optical response and colour of a metal", "method": {"name": "r²SCAN", "program": "dft", "known_error": "In our tests on 21 metals, its reflectance near 633 nm missed the measured one by 4 percentage points in the median, but by 19 to 28 in copper, TiN and AuAl₂, and in an earlier test by 38 in VN."}, "notes": ["The spectrum is that of independent particles, without local fields or spin–orbit coupling. The free electrons' damping isn't calculated, but taken as 0.1 eV. The transitions between bands are smeared by 0.1 eV, and their lifetimes, which would smooth peaks and dips, are left out.", "A reflectance is a flat surface's at normal incidence, and the colour is that of its mirror reflection in daylight. They and ε are means over polarisations. The film is free-standing and has that mean ε, and the sunlight is AM1.5G. The sphere is far smaller than the wavelength, and a value for a range is a mean over photon energy.", "The lowest plasmon is taken as the first energy at which ε₁ rises through zero with an ε₂ under 2, or under 5 if that zero is sharp."], "structure": {"cell": {"a": 4.436, "c": 5.405}, "sites": [["Mg", "2c", "1/3", "2/3", 0.25], ["Pd", "2d", "1/3", "2/3", 0.75], ["Pt", "2a", 0, 0, 0]], "relaxed_in": "r²SCAN", "starting_structure": "a calculated one from the Alexandria database"}, "values": {"unscreened_plasma_energy_of_free_electrons_eV": 4.33, "least_unscreened_plasma_energy_over_polarisations_eV": 3.79, "polarisation_of_plasmon_and_onset": "along c", "lowest_plasmon_eV": null, "interband_onset_eV": null, "reflectance_percent": {"450 nm": 55, "550 nm": 58, "633 nm": 56, "650 nm": 56}, "permittivity_at_633_nm": {"ε1": -2.9, "ε2": 19}, "interband_ε2": {"0.5 eV": 66, "0.75 eV": 46, "1 eV": 38, "1.25 eV": 26, "1.5 eV": 19, "2 eV": 19, "3 eV": 11, "5 eV": 5.7}, "plasmonic_quality_−ε1/ε2_at_633_nm": 0.15, "colour_CIELAB": {"L*": 80, "a*": -2, "b*": 2, "C*": 3}, "sunlight_absorbed_by_an_opaque_piece_percent": 38, "daylight_through_a_10_nm_film_percent": 25, "width_of_hyperbolic_range_eV": 0.0, "absorption_of_a_small_sphere_in_water_um2_per_um3": {"400 to 700 nm": 19, "700 to 1350 nm": 5.4}, "mean_interband_ε2_from_800_to_2500_nm": 37}, "ground_state": {"method": "r²SCAN", "program": "dft", "energy_above_hull_meV_per_atom": 57, "magnetic_order": "none"}, "notes_on_the_results": {"notes": ["The free electrons' plasma energy is 4.33 eV (3.8 across c and 5.2 along c). The plasmon is given for light polarised along c, where the crystal conducts best. That polarisation's ε₁ first rises through zero at 4.57 eV, but with an ε₂ of 5.6 that is too damped to count as a plasmon. That polarisation has no plasmon up to 24 eV.", "For light polarised along c, the ε₂ of the transitions between bands is already over 1 at 0.3 eV, the lowest energy that is looked at, so no onset is given.", "The absorption of a small sphere of it in water has no strong, clear peak between 0.5 and 5 eV, but rises to 79 μm² per μm³ by 5 eV. The sphere's plasmon needs ε₁ near −3.5 and a small ε₂.", "From 6.18 eV to 7.04 eV, ε₁ is negative for one polarisation and positive for another, and that is the widest of several such stretches. But to count as hyperbolic it has to be larger in size than ε₂ in both, and no such range is 0.05 eV wide. Within that stretch it comes nearest at 6.51 eV, where ε is 0.32 + 3.0i across c and −0.35 + 3.3i along c."]}, "run_times": {"this_property": ["r²SCAN single point with independent-particle optics (6 atoms, 800 k-points, 96 bands, k·p interpolation between the k-points): 85 s on 4 vCPUs (Intel Xeon)."]}}